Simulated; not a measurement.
{"formula": "In2AsP", "space_group": "P-4m2", "property": "point defect", "of": {"defect": "Cr on In's site"}, "method": {"name": "HSE06 supercell at one k-point, with the atoms held where r²SCAN+rVV10 left them after a search in PBEsol, and corrected for its size", "program": "VASP 6.6.1, with our DFT code for the band gap and the permittivities, our DFT code for the step to the valence-band top, and pydefect 0.10.1 for the correction", "known_error": "Twelve levels of V to Ni in five semiconductors, none an oxide or halide, lay 0.2 eV too near the valence band on average and up to 0.75. Any check of this hybrid's levels against measurement, here or in the notes, used r²SCAN's step from the supercell's highest filled level to the valence-band top. None was repeated with the hybrid's own step, which is used here. That step is calculated in our DFT code, and is taken to be the same in VASP."}, "notes": ["Charges from +3 to −3 were calculated, in a supercell of 48 atoms whose images lie 11.2 Å apart. There, at one mean-value k-point, away from Γ, VASP relaxed 38 defect structures with PBEsol, and then, with r²SCAN+rVV10, the best at each charge that the defect held. A relaxation stops, often at its first step in the second functional, once it is predicted to gain under 4 meV more in the first or 8 meV in the second, and that gain is counted. One that runs out of steps may have up to 50 meV left. The size correction (after Kumagai and Oba) uses a static permittivity of 13.9 to 14.0 by axis.", "Only the nearest neighbours are listed, so longer bonds may be left out."], "caution": "Some of these results are doubtful; see the notes after them.", "values": {"host_band_gap_eV": 0.88, "stable_charges": [0, -1], "transition_levels": [{"charges": "0/-1", "above_valence_band_eV": 0.75, "below_conduction_band_eV": 0.14}]}, "structure": {"cell": {"a": 4.231, "c": 5.98}, "sites": [["In", "2g", 0, 0.5, 0.2578], ["As", "1a", 0, 0, 0], ["P", "1c", 0.5, 0.5, 0.5]], "relaxed_in": "r²SCAN+rVV10", "starting_structure": "a calculated one from the Materials Project"}, "ground_state": {"method": "r²SCAN+rVV10", "program": "our DFT code", "energy_above_hull_meV_per_atom": 5, "magnetic_order": "none"}, "notes_on_the_results": {"notes": ["VASP then ran HSE06 on three of the defect's structures and on the perfect cell, with the atoms held. Those are the states that were stable in r²SCAN or might become so, and the hybrid hasn't tested any other charge. The valence-band top is the perfect cell's highest level, moved by HSE06's own step from its k-point to the true top, and the gap of 0.9 eV is HSE06's by our DFT code. The step from the perfect cell's highest filled level to the valence-band top is 0.16 eV, by two HSE06 runs in our DFT code on r²SCAN+rVV10's structures: the perfect supercell at its one k-point, and the crystal's own cell on a k-mesh. Having only one k-point shifts that level, usually downwards through the exact exchange, and counting the step from it cancels that error.", "As the Fermi level rises through the gap, the defect's charge goes from 0 to −1. (0/−1) lies 0.75 eV above the valence-band top and 0.14 eV below the conduction-band bottom. No positive state was found to be stable in the gap (though the crossing (+1/0) lies only 0.03 eV inside the valence band).", "Counting from the valence-band top, the study from r²SCAN+rVV10's energies, in the same gap, has (+1/0) at 0.23 eV.", "At a charge of 0, with three unpaired electrons and 86% of the atoms' spin on one Cr, it has 2 P at 2.37 Å and 2 As at 2.47 Å, where In had 2 P at 2.56 Å and 2 As at 2.62 Å. At a charge of −1, with four unpaired electrons and 89% of the atoms' spin on one Cr, it has 2 P at 2.41 Å and 2 As at 2.48 Å, where In had 2 P at 2.56 Å and 2 As at 2.62 Å.", "At a charge of +1 at least one starting structure didn't settle, or rearranged the whole cell, and is left out. Where Cr has a partly filled d or f shell, its levels are less sure, since its structures and spins are r²SCAN's, and a hybrid too can misplace such a shell.", "Another form of this crystal is 3 meV per atom lower, so this one may be unstable to a distortion that this supercell can't hold.", "The remaining notes are on the crystal's structure and ground state.", "At its size, the gap in r²SCAN+rVV10 is typically 20 to 40% too narrow, by our tests, and can be under half the real one."]}, "run_times": {"this_property": ["Our DFT code, r²SCAN single point, 2 runs (4 atoms): 4 s (96 k-points) and 6 s (392 k-points) on 4 vCPUs (AMD EPYC).", "Our DFT code, r²SCAN single point with band energies, 3 runs (4 atoms): from 6 s (216 k-points, bands at 3 k-points) to 10 s (216 k-points, bands at 123 k-points) on 4 vCPUs (AMD EPYC), summing to 22 s.", "Our DFT code, HSE06 single point (4 atoms, 245 k-points): 21 s on 16 vCPUs (AMD EPYC).", "Our DFT code, r²SCAN DFPT Γ-point phonons, permittivity and Born charges with their ground state (4 atoms, 392 k-points, further k-points of its own for the field's response): 32 s on 16 vCPUs (AMD EPYC).", "pydefect, finite-size charge corrections, 40 runs: 2 to 3 s each on 4 vCPUs (AMD EPYC), summing to 93 s.", "Our DFT code, HSE06 single point of the perfect supercell for the step to the valence-band top (48 atoms, 1 k-point): 8 s on 16 vCPUs (Intel Xeon).", "Our DFT code, HSE06 single point with band edges for the step to the valence-band top (4 atoms, 180 k-points): 4 s on 16 vCPUs (Intel Xeon).", "Its runs, timed or not, include those on the perfect crystal, and the semilocal search for the defect's structures."]}}